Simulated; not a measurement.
{"material": "amorphous Ga₀.₉Er₀.₁O₁.₀₉N₀.₂₇ on GaN", "family": "amorphous insulators on GaN and silicon carbide", "design": {"channel": "GaN", "host": "Ga", "guest": "Er", "share": 0.1, "nitrogen": 0.2}, "what": "one cell of amorphous Ga₀.₉Er₀.₁O₁.₀₉N₀.₂₇", "formula": "Er5Ga47N14O57", "method": "Quenched from the melt with the learned potential PET-MAD, which also gave the vibrations, and relaxed with its cell in r²SCAN (our DFT code). The gap with vibrations is from one snapshot, so its difference from the gap at rest is noisy. A gap is at Γ. It passes over one filled level for every 20 anions, and up to as many empty ones that are spread over fewer than ten atoms. The optical permittivity is from r²SCAN in VASP.", "check_against_measurements": {"summary": "Barriers for holes were compared with 18 photoemission values from three groups, mostly of simple oxides on GaN. A change of insulator within one group's values was 0.63 eV off, against 1.03 eV for predicting no change, but among the metal oxides alone it was hardly better than predicting no change. Barriers for electrons failed the same check (1.6 eV off, no better than no change), and oxynitrides, the interface's own dipole and the other properties are unchecked.", "properties": {"barrier for holes": {"bar": "missed, with an error in a change of 0.63 eV, where 0.5 was allowed and predicting no change gives 1.03", "least_change_taken_as_resolved": "0.65 eV"}}, "failed": {"barrier for electrons": "an error in a change of 1.63 eV, against a bar of 0.50 and 1.60 for predicting no change"}}, "known_limit": "Against 12 measured cases on GaN and SiC, ten of this method's conduction edges were within about 0.8 eV, as often high as low. MgO's was about 3 eV too low, and that of an oxide of Al and Ti 1.5 eV too high. So a change in the barrier for electrons between insulators was no better than predicting none. Where our DFT code holds a lanthanide's 4f shell in the core, it uses pslibrary's PAW files with an added f projector. That projector was set by agreement with VASP, so a repeat in VASP isn't wholly independent.", "caveats": ["The learned potential treated Er as Y. DFT has Er with its 4f shell in the core, so the edges leave out any 4f levels.", "By our own rule, a cell is partly crystallised if its cations' strongest Bragg peak is over half a perfect crystal's. Glassy ones have 0.15 to 0.4 of it, and some lie between.", "The hybrid's gaps of these glasses can miss those of real films by about 2 eV either way. Silica's is 9.9 eV against a measured 8.9 (Afanas'ev and Stesmans, 2000), and MgO's barriers on GaN are 2.3 eV for holes and 0.1 for electrons, against a measured 1.2 and 2.8 (Supardan and colleagues, 2019)."], "quench_ps": 14.1, "partly_crystallised": false, "density_g_cm3": 5.66, "optical_permittivity_zz": 3.895, "gap_ev": {"r2scan": 2.38, "hse06": 3.368, "dielectric_dependent_pbe0": 4.154, "dielectric_dependent_pbe0_with_vibrations": 3.958}, "cations": {"Er": {"anions_around": 6.6, "median_bond_angstrom": 2.273}, "Ga": {"anions_around": 4.255, "median_bond_angstrom": 1.893}}, "largest_force_left_ev_angstrom": 0.02, "structure_from_learned_potential": {"lattice_angstrom": [[11.579, 0.0, 0.0], [0.0, 11.579, 0.0], [0.0, 0.0, 11.579]], "sites_fractional": [["O", 0.8465, 0.6198, 0.2257], ["O", 0.2624, 0.7083, 0.2468], ["N", 0.2717, 0.3349, 0.9772], ["O", 0.6857, 0.4771, 0.5689], ["Ga", 0.3196, 0.1572, 0.5791], ["O", 0.3325, 0.9344, 0.8903], ["Ga", 0.2224, 0.7841, 0.694], ["O", 0.869, 0.6142, 0.7371], ["Er", 0.5983, 0.1611, 0.0098], ["O", 0.4795, 0.6014, 0.194], ["O", 0.2707, 0.4492, 0.1797], ["O", 0.4818, 0.041, 0.2957], ["Ga", 0.7571, 0.5619, 0.1105], ["N", 0.1603, 0.9211, 0.0994], ["Ga", 0.7862, 0.6809, 0.3601], ["N", 0.4611, 0.537, 0.963], ["Ga", 0.1839, 0.1991, 0.363], ["Er", 0.9349, 0.8036, 0.7197], ["Ga", 0.3541, 0.453, 0.0416], ["Ga", 0.9121, 0.2821, 0.103], ["Ga", 0.5067, 0.6702, 0.0507], ["Ga", 0.097, 0.0681, 0.1536], ["Ga", 0.7736, 0.8917, 0.516], ["Ga", 0.6932, 0.9683, 0.8144], ["O", 0.0456, 0.03, 0.308], ["Ga", 0.6424, 0.0694, 0.3196], ["Ga", 0.8885, 0.0819, 0.6262], ["O", 0.6367, 0.6625, 0.3748], ["Er", 0.1211, 0.9211, 0.4919], ["O", 0.8171, 0.837, 0.3689], ["N", 0.4354, 0.8186, 0.1062], ["Ga", 0.3827, 0.3887, 0.4097], ["O", 0.8547, 0.4955, 0.9999], ["N", 0.0368, 0.3946, 0.1175], ["Ga", 0.5966, 0.4479, 0.9568], ["O", 0.7635, 0.7618, 0.6048], ["Ga", 0.9253, 0.9227, 0.287], ["Ga", 0.6019, 0.3436, 0.2502], ["O", 0.1705, 0.3319, 0.7155], ["O", 0.5951, 0.3054, 0.8746], ["O", 0.8998, 0.9078, 0.1251], ["O", 0.868, 0.5889, 0.4635], ["Ga", 0.0282, 0.612, 0.4839], ["Ga", 0.838, 0.2034, 0.3679], ["N", 0.2083, 0.1789, 0.1972], ["O", 0.7645, 0.2143, 0.0878], ["O", 0.4212, 0.411, 0.7466], ["N", 0.0673, 0.5593, 0.3283], ["O", 0.7518, 0.0071, 0.6592], ["O", 0.4859, 0.6189, 0.5783], ["O", 0.0877, 0.3182, 0.4108], ["Ga", 0.3147, 0.9307, 0.0472], ["Ga", 0.63, 0.3161, 0.5], ["O", 0.3462, 0.2439, 0.3514], ["O", 0.6572, 0.4355, 0.117], ["O", 0.7757, 0.8315, 0.8434], ["O", 0.4423, 0.7932, 0.3979], ["O", 0.5026, 0.2609, 0.1539], ["N", 0.6754, 0.2304, 0.3601], ["Ga", 0.3624, 0.6755, 0.4927], ["O", 0.0409, 0.8011, 0.3043], ["Ga", 0.5843, 0.0529, 0.5978], ["Ga", 0.385, 0.1597, 0.2125], ["Ga", 0.6957, 0.7054, 0.8897], ["O", 0.2509, 0.776, 0.5362], ["Ga", 0.7859, 0.601, 0.6007], ["Ga", 0.4802, 0.2678, 0.737], ["Er", 0.0101, 0.3158, 0.6194], ["O", 0.4151, 0.0587, 0.0807], ["O", 0.3556, 0.3143, 0.5545], ["N", 0.9731, 0.1294, 0.0545], ["O", 0.7325, 0.119, 0.8618], ["N", 0.3086, 0.5313, 0.4334], ["O", 0.8393, 0.3525, 0.7504], ["O", 0.2576, 0.9423, 0.35], ["Ga", 0.0051, 0.665, 0.2182], ["O", 0.6517, 0.9878, 0.4628], ["Ga", 0.466, 0.873, 0.8247], ["Ga", 0.5798, 0.5532, 0.4665], ["Ga", 0.2404, 0.2603, 0.8427], ["Ga", 0.2887, 0.4219, 0.6502], ["O", 0.6605, 0.0225, 0.1535], ["N", 0.0366, 0.6824, 0.0621], ["O", 0.046, 0.5021, 0.6029], ["Ga", 0.183, 0.3169, 0.1097], ["Ga", 0.4248, 0.7332, 0.2522], ["O", 0.8833, 0.2039, 0.5213], ["Ga", 0.2551, 0.0307, 0.7911], ["O", 0.1612, 0.1215, 0.8843], ["N", 0.6095, 0.2214, 0.6395], ["Ga", 0.2313, 0.5573, 0.2957], ["O", 0.8219, 0.0613, 0.2899], ["O", 0.1797, 0.9428, 0.6836], ["O", 0.9949, 0.9223, 0.8856], ["Ga", 0.1847, 0.8468, 0.2444], ["Ga", 0.0046, 0.0835, 0.8927], ["O", 0.0293, 0.7507, 0.5563], ["Ga", 0.5401, 0.9381, 0.0964], ["O", 0.9333, 0.9493, 0.5538], ["N", 0.5428, 0.4116, 0.3931], ["Ga", 0.7221, 0.2482, 0.7684], ["O", 0.8933, 0.313, 0.2689], ["O", 0.1838, 0.1201, 0.5058], ["Ga", 0.0219, 0.4062, 0.2924], ["O", 0.0248, 0.4864, 0.8582], ["Ga", 0.0989, 0.5664, 0.7425], ["O", 0.5786, 0.9666, 0.9415], ["Ga", 0.0188, 0.5285, 0.014], ["O", 0.2576, 0.5653, 0.7081], ["Ga", 0.8288, 0.0595, 0.1187], ["N", 0.3486, 0.1639, 0.7461], ["O", 0.3697, 0.7709, 0.7434], ["Ga", 0.4071, 0.95, 0.4051], ["Er", 0.4479, 0.6012, 0.7651], ["O", 0.5552, 0.9565, 0.7236], ["O", 0.5407, 0.7387, 0.8743], ["O", 0.9694, 0.1464, 0.7441], ["Ga", 0.8507, 0.4884, 0.8353], ["O", 0.6846, 0.5424, 0.8531], ["O", 0.675, 0.6847, 0.0495], ["O", 0.1012, 0.7213, 0.7785], ["O", 0.4285, 0.0451, 0.5343], ["Ga", 0.022, 0.8418, 0.0234]]}, "structure_after_r2scan": {"lattice_angstrom": [[12.153, -0.092, 0.074], [-0.092, 11.215, -0.098], [0.074, -0.098, 11.242]], "sites_fractional": [["O", 0.8516, 0.6295, 0.2294], ["O", 0.2477, 0.7057, 0.2583], ["N", 0.2693, 0.3714, 0.9737], ["O", 0.6694, 0.4692, 0.5599], ["Ga", 0.3177, 0.156, 0.5751], ["O", 0.3455, 0.9476, 0.8939], ["Ga", 0.2285, 0.7697, 0.7098], ["O", 0.8595, 0.6174, 0.7381], ["Er", 0.622, 0.1566, 0.008], ["O", 0.4474, 0.5796, 0.181], ["O", 0.2607, 0.4503, 0.1996], ["O", 0.5208, 0.9836, 0.2947], ["Ga", 0.7529, 0.5676, 0.123], ["N", 0.1685, 0.9211, 0.0959], ["Ga", 0.7834, 0.6798, 0.3695], ["N", 0.4668, 0.5349, 0.9558], ["Ga", 0.1727, 0.1785, 0.346], ["Er", 0.9437, 0.795, 0.7479], ["Ga", 0.3622, 0.4736, 0.0646], ["Ga", 0.9144, 0.2842, 0.1006], ["Ga", 0.5109, 0.6714, 0.0449], ["Ga", 0.1032, 0.0772, 0.1281], ["Ga", 0.7496, 0.8717, 0.532], ["Ga", 0.7042, 0.9593, 0.8102], ["O", 0.0644, 0.0588, 0.2909], ["Ga", 0.6592, 0.0579, 0.3212], ["Ga", 0.9006, 0.076, 0.6074], ["O", 0.6464, 0.6325, 0.3345], ["Er", 0.1316, 0.9176, 0.51], ["O", 0.8194, 0.8394, 0.3875], ["N", 0.4349, 0.8119, 0.1052], ["Ga", 0.3785, 0.3753, 0.3952], ["O", 0.8524, 0.5101, 0.0061], ["N", 0.0316, 0.4007, 0.1189], ["Ga", 0.5938, 0.4458, 0.955], ["O", 0.7014, 0.7265, 0.5787], ["Ga", 0.9393, 0.9476, 0.3283], ["Ga", 0.5963, 0.3438, 0.2433], ["O", 0.1816, 0.3506, 0.7055], ["O", 0.5869, 0.2979, 0.8716], ["O", 0.9198, 0.9114, 0.1467], ["O", 0.8608, 0.5836, 0.4741], ["Ga", 0.0103, 0.6176, 0.502], ["Ga", 0.8252, 0.2206, 0.3738], ["N", 0.2076, 0.1943, 0.1714], ["O", 0.7763, 0.2117, 0.0824], ["O", 0.416, 0.4186, 0.7363], ["N", 0.057, 0.5672, 0.343], ["O", 0.8131, 0.9512, 0.6661], ["O", 0.4796, 0.6148, 0.5723], ["O", 0.0897, 0.313, 0.3986], ["Ga", 0.3191, 0.9224, 0.0506], ["Ga", 0.6141, 0.3179, 0.494], ["O", 0.3421, 0.2215, 0.3406], ["O", 0.6574, 0.4348, 0.1143], ["O", 0.7791, 0.8262, 0.8571], ["O", 0.4315, 0.7735, 0.3947], ["O", 0.5016, 0.2638, 0.1365], ["N", 0.6694, 0.2299, 0.3543], ["Ga", 0.3547, 0.6685, 0.5001], ["O", 0.0469, 0.8182, 0.3235], ["Ga", 0.5644, 0.0572, 0.5934], ["Ga", 0.3655, 0.1874, 0.1788], ["Ga", 0.6928, 0.7002, 0.8937], ["O", 0.237, 0.7575, 0.5424], ["Ga", 0.7711, 0.5848, 0.6087], ["Ga", 0.4748, 0.2732, 0.7357], ["Er", 0.0435, 0.2971, 0.5904], ["O", 0.41, 0.0498, 0.1033], ["O", 0.3701, 0.3066, 0.5473], ["N", 0.9747, 0.1316, 0.0445], ["O", 0.7331, 0.1169, 0.8449], ["N", 0.2965, 0.5113, 0.4534], ["O", 0.8257, 0.3502, 0.7541], ["O", 0.2619, 0.9474, 0.3577], ["Ga", 0.0013, 0.6786, 0.2319], ["O", 0.6644, 0.9986, 0.4821], ["Ga", 0.4765, 0.884, 0.8293], ["Ga", 0.5755, 0.5599, 0.4559], ["Ga", 0.2487, 0.2812, 0.8378], ["Ga", 0.2972, 0.4375, 0.6227], ["O", 0.6748, 0.0182, 0.1497], ["N", 0.0431, 0.6877, 0.073], ["O", 0.0456, 0.4957, 0.6045], ["Ga", 0.1752, 0.3395, 0.1003], ["Ga", 0.3993, 0.7196, 0.2428], ["O", 0.8756, 0.2187, 0.5275], ["Ga", 0.2591, 0.0364, 0.7993], ["O", 0.1637, 0.1368, 0.8828], ["N", 0.5972, 0.2212, 0.6354], ["Ga", 0.2111, 0.5537, 0.3213], ["O", 0.8303, 0.069, 0.2972], ["O", 0.1872, 0.9363, 0.6955], ["O", 0.0015, 0.9235, 0.8889], ["Ga", 0.1808, 0.8552, 0.2493], ["Ga", 0.0132, 0.0916, 0.88], ["O", 0.0104, 0.7665, 0.5717], ["Ga", 0.535, 0.9437, 0.1233], ["O", 0.9702, 0.9915, 0.4921], ["N", 0.5287, 0.4109, 0.383], ["Ga", 0.7095, 0.252, 0.7564], ["O", 0.8852, 0.3269, 0.2709], ["O", 0.1796, 0.1314, 0.514], ["Ga", 0.0147, 0.4109, 0.2941], ["O", 0.0157, 0.4813, 0.8614], ["Ga", 0.1103, 0.5455, 0.7488], ["O", 0.5754, 0.9714, 0.9468], ["Ga", 0.0093, 0.5358, 0.0186], ["O", 0.2622, 0.5768, 0.7145], ["Ga", 0.8409, 0.0524, 0.1222], ["N", 0.3472, 0.1689, 0.746], ["O", 0.3763, 0.7812, 0.7432], ["Ga", 0.4088, 0.9391, 0.3955], ["Er", 0.4459, 0.6061, 0.7654], ["O", 0.5763, 0.9502, 0.715], ["O", 0.5483, 0.7416, 0.868], ["O", 0.9867, 0.1426, 0.7252], ["Ga", 0.8505, 0.486, 0.8391], ["O", 0.687, 0.5369, 0.8542], ["O", 0.6672, 0.6863, 0.0595], ["O", 0.1024, 0.7099, 0.7878], ["O", 0.423, 0.0372, 0.5304], ["Ga", 0.028, 0.8471, 0.0329]]}, "run_times": ["r²SCAN and HSE06 on the channel's crystal in our DFT code (4 atoms): 11 s on 16 vCPUs (Intel Xeon).", "melt, quench and vibrations of the glass with PET-MAD, 6 runs (123 atoms): 2,639 to 4,099 s each on 4 vCPUs (AMD EPYC).", "r²SCAN relaxation of the glass in our DFT code, 6 runs (123 atoms): 236 to 923 s each on 16 vCPUs (Intel Xeon).", "levels of the glass in our DFT code, once with HSE06 and twice with dielectric-dependent PBE0, 6 runs (123 atoms): 401 to 797 s each on 16 vCPUs (AMD EPYC, Intel Xeon).", "melt and quench of the insulator on the channel with PET-MAD, 10 runs (311 atoms): 807 to 2,038 s each on 16 vCPUs (AMD EPYC, Intel Xeon).", "r²SCAN relaxation of the stack in our DFT code, 10 runs (401 atoms): 485 to 1,051 s each on 16 vCPUs (AMD EPYC, Intel Xeon)."]}